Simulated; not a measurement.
{"formula": "CaPd2Ga3", "space_group": "P6/mmm", "property": "orbital make-up of the electronic states", "method": {"name": "r²SCAN, with Löwdin's projections of the states", "program": "our DFT code", "known_error": "In our tests on 61 crystals, our DFT code and VASP agreed within 0.05 eV on a centre and 1 point on a share nine times in ten, but another choice of orbitals often changes a share by 10 to 60% of itself, and typically moves a centre by 0.1 eV, or by 0.3 for an early metal's d and 0.7 for a metal's p."}, "notes": ["Our DFT code projects the states on free atoms' orbitals, made orthogonal by Löwdin's method, and our own script averages over energy, so counts and shares are approximate.", "A shell's centre is the mean energy of the middle 80% of its filled states, over all its element's atoms, and its marks are the means around their 10% and 90% points. Its count includes its share of the bonds, so a formally empty shell has one too.", "Energies are from the Fermi level, and states are counted down to −12 eV, or −17 for Ga 4s and Ga 4p. A shell may have gaps between its marks, so its centre is a mean and needn't be a level. Weight in a distant band can pull a mark far out, and the centre too.", "Densities of states are of both spins, and are converged to about 5%, except beside narrow peaks and in dips. Those at the Fermi level are averaged over about 0.1 eV, so beside a steep edge they take in its tail.", "The rest of the states lies in shells that aren't named, such as most elements' outer s, or in no orbital, as between the atoms. Most metals' empty p shells aren't projected on, so their neighbours' counts and shares take in part of that weight.", "The empty d shell of Ca is projected on for the shares, and not for the counts.", "The d shell of Ca is wide enough to take in part of the neighbours' states, so its weight at the Fermi level can be too high."], "caution": "The crystal's structure or ground state is in some doubt; see the notes after the results.", "structure": {"cell": {"a": 5.395, "c": 4.212}, "sites": [["Ca", "1a", 0, 0, 0], ["Pd", "2c", "1/3", "2/3", 0], ["Ga", "3g", 0.5, 0, 0.5]], "relaxed_in": "r²SCAN", "starting_structure": "a calculated one from the Alexandria database"}, "values": {"filled_shells": {"Pd 4d": {"electrons_per_atom": 9.3, "centre_eV": -3.44, "lower_mark_eV": -4.9, "upper_mark_eV": -1.9}, "Ga 4s": {"electrons_per_atom": 1.1, "centre_eV": -6.93, "lower_mark_eV": -9.8, "upper_mark_eV": -2.2}, "Ga 4p": {"electrons_per_atom": 2.4, "centre_eV": -3.41, "lower_mark_eV": -8.0, "upper_mark_eV": -0.4}}, "states_at_the_fermi_level_per_eV_per_atom": 0.47, "mean_states_per_eV_per_atom_in_ranges_from_the_fermi_level": {"−1.5 to 0 eV": 0.43, "−0.3 to 0 eV": 0.51, "0 to 0.3 eV": 0.42, "0 to 1.5 eV": 0.29}, "shares_at_the_fermi_level_percent": {"Ga 4p": 52, "Pd 4d": 19, "Ca 3d": 17, "Ga 4s": 6, "the rest": 6}, "states_at_the_fermi_level_per_eV_per_atom_of_its_element": {"Ca 3d": 0.47, "Pd 4d": 0.28, "Ga 4s": 0.054, "Ga 4p": 0.49}}, "ground_state": {"method": "r²SCAN", "program": "our DFT code", "energy_above_hull_meV_per_atom": 32, "magnetic_order": "none"}, "notes_on_the_results": {"notes": ["Within 1.5 eV of the Fermi level the density of states, per eV and atom and averaged over about 0.1 eV, is highest (0.52) at −0.15 eV. Within 1.5 eV of the Fermi level it is lowest (0.21) at +1.25 eV.", "The remaining notes are on the crystal's structure and ground state.", "Another structure of this formula, one built by analogy with a form of CaPd₂Al₃, in space group P6/mmm too but with its atoms arranged differently, lies 15 meV per atom below the crystal."]}, "run_times": {"this_property": ["Our DFT code, r²SCAN single point with density of states, 2 runs (6 atoms, 576 k-points, 3,136-point k-mesh for the density of states): 26 to 47 s each on 4 vCPUs (Intel Xeon).", "Of these, the runs added for the analysis of the shells (methods run: r²SCAN) used 3.1 vCPU-minutes.", "Of these, the runs added for the analysis of the Fermi level (methods run: r²SCAN) used 1.7 vCPU-minutes.", "A calculation may also rest on runs that weren't added for it."]}}